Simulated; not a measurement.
{"formula": "Ca3Bi2O", "space_group": "Cmcm", "property": "relaxed structure and formation energy", "method": {"name": "r²SCAN+rVV10", "program": "our DFT code", "known_error": "On compounds with a large volume per atom in our tests, it missed measured formation enthalpies by 0.06 eV per atom and volumes by 1.7% on average. Its competing phases and elements may have used one too. Put on one zero, their energies agreed within 0.13 meV per atom in nine of ten, but about one magnetic run in fifty ended in another state."}, "notes": ["A learned potential took the relaxation's first steps, and DFT finished it. No distortion of lower symmetry was looked for, except any that an order of spins or orbitals brings, so the crystal may be unstable against one.", "The values with spin–orbit coupling rest on a further run, with no atom moved. All the others leave it out. In our tests on six compounds, our DFT code and VASP differed by 0.01 eV per atom on average in the coupling's effect on the formation energy.", "The hull is built from a list of measured and predicted phases of these elements, in the same method. Most of those were relaxed by a learned potential and then loosely by DFT, which in a few left the potential's cell as it was.", "Without spin–orbit coupling, which lowers free atoms of Tl, Pb, Bi and Po, the cohesive energy is too high.", "The states at the Fermi level are averaged over about 0.1 eV.", "A label such as Ca1 counts that element's sites, in the structure's order.", "The formation energy is relative to fcc Ca, rhombohedral Bi and O₂ molecules.", "Our list of phases has no other structure of this formula, so none was compared."], "structure": {"cell": {"a": 3.694, "b": 24.343, "c": 7.025}, "sites": [["Ca", "4c", 0, 0.2033, 0.25], ["Ca", "8f", 0, 0.4039, 0.5041], ["Bi", "4c", 0, 0.0016, 0.25], ["Bi", "4c", 0, 0.818, 0.25], ["O", "4c", 0, 0.6498, 0.25]], "relaxed_in": "r²SCAN+rVV10", "before_relaxation": {"source": "a calculated one from the Alexandria database", "space_group": "Cmcm", "cell": {"a": 3.754, "b": 24.646, "c": 7.086}, "sites": [["Ca", "4c", 0, 0.2011, 0.25], ["Ca", "8f", 0, 0.4056, 0.5055], ["Bi", "4c", 0, 0.0008, 0.25], ["Bi", "4c", 0, 0.8176, 0.25], ["O", "4c", 0, 0.6488, 0.25]]}}, "values": {"formation_energy_eV_per_atom": -1.694, "energy_above_hull_meV_per_atom": 38, "cohesive_energy_eV_per_atom": 4.12, "band_gap_eV": 0.0, "states_at_fermi_level_per_eV_per_atom": 0.13, "unenhanced_sommerfeld_coefficient_mJ_per_K2_per_mol_of_atoms": 0.3, "density_g_per_cm3": 5.83, "volume_Å3_per_atom": 26.32, "magnetic_order": "none", "formation_energy_with_spin_orbit_eV_per_atom": -1.678, "band_gap_with_spin_orbit_eV": 0.0, "states_at_fermi_level_with_spin_orbit_per_eV_per_atom": 0.15, "dimensions_of_bonding": 3, "is_polar": false, "nearest_neighbours_Å": {"Ca–O": 2.16, "Ca–Bi": 3.31}, "neighbours": {"Ca1": "2 O at 2.26 Å (110° apart) and 4 Bi (2 at 3.35 and 2 at 3.55 Å)", "Ca2": "1 O at 2.16 Å, 6 Bi (2 at 3.31, 2 at 3.42 and 2 at 3.50 Å) and 1 Ca at 3.45 Å", "Bi1": "8 Ca (4 at 3.42 and 4 at 3.50 Å) and 4 Bi (2 at 3.51 and 2 at 3.69 Å)", "Bi2": "8 Ca (4 at 3.31, 2 at 3.35 and 2 at 3.55 Å) and 2 Bi at 3.69 Å", "O": "4 Ca (2 at 2.16 and 2 at 2.26 Å) [OCa₄ tetrahedron]"}, "lowest_mixture_of_other_formulas": [{"formula": "Ca4Bi2O", "space_group": "I4/mmm", "share_of_atoms": 0.583, "formation_energy_eV_per_atom": -1.757, "structure_is_from": "the Materials Project"}, {"formula": "CaBi2", "space_group": "Cmcm", "share_of_atoms": 0.25, "formation_energy_eV_per_atom": -0.641, "structure_is_from": "the Materials Project"}, {"formula": "CaO", "space_group": "Fm-3m", "share_of_atoms": 0.167, "formation_energy_eV_per_atom": -3.28, "structure_is_from": "the Materials Project"}], "energy_above_that_mixture_meV_per_atom": 38}, "notes_on_the_results": {"notes": ["The relaxed crystal is itself among the listed phases, one from Alexandria.", "No moments survive from a start with parallel spins. The first, coarse run had moments, which died in the relaxation."]}, "run_times": {"relaxation_and_ground_state": ["The learned potential PET-MAD, first guess at the structure, which DFT may not use (12 atoms): 14 s on 4 vCPUs (AMD EPYC).", "Our DFT code, r²SCAN+rVV10 single point, 4 runs (12 atoms): from 8 s (120 k-points, light settings) to 33 s (360 k-points) on 4 vCPUs, summing to 79 s.", "Our DFT code, r²SCAN+rVV10 relaxation, 2 runs (12 atoms): 5 s (360 k-points, 5 steps) and 5 s (120 k-points, spin-polarised, 6 steps) on one H100 GPU.", "Our DFT code, r²SCAN+rVV10 relaxation (12 atoms, 120 k-points, spin-polarised, 6 steps): 80 s on 4 vCPUs (Intel Xeon Platinum 8488C).", "Our DFT code, r²SCAN+rVV10 single point with band energies (12 atoms, 144 k-points, bands at 168 k-points): 38 s on 4 vCPUs (Intel Xeon 6975P-C).", "Our DFT code, r²SCAN+rVV10 single point with density of states (12 atoms, 80 k-points, 640-point k-mesh for the density of states): 26 s on 4 vCPUs (Intel Xeon 6975P-C).", "Our DFT code, r²SCAN+rVV10+SOC single point with density of states (12 atoms, 80 k-points, 640-point k-mesh for the density of states): 63 s on 16 vCPUs (Intel Xeon).", "Together these used 33 vCPU-minutes and 10 s of an H100."]}}